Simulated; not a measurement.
{"formula": "CsNaCd3O4", "space_group": "Cm", "property": "refractive index and optical absorption", "method": {"name": "r²SCAN by independent particles, moved to HSE06's gap, without excitons, local fields, phonons or spin–orbit coupling", "program": "dft", "known_error": "In our tests on 54 crystals with direct gaps over 1.2 eV, it missed the refractive index measured below the gap by 3% on average, while Abbe numbers were about a quarter too high, and absorption near the edge was often only half the measured."}, "notes": ["The onsets share the error of HSE06's gap. In our tests on 31 oxides and halides of Zn, Cd, Ga, In, Ge, Sn or Sb, HSE06's gap was nearly always narrower than the measured one, by 0.55 eV on average.", "The remaining notes are on the crystal's structure and ground state.", "The gap of an oxide of Zn, Cd, In or tetravalent Sn in r²SCAN is often half the real one."], "caution": "Some of these results are doubtful; see the notes after them.", "values": {"refractive_index_at_long_wavelengths": 2.02, "electronic_permittivity": 4.08, "refractive_index_at_589_nm": 2.32, "refractive_index_at_589_nm_by_polarisation": {"at 18° from c": 2.18, "along b": 2.35, "at 26° from a": 2.43}, "birefringence_at_long_wavelengths": 0.073, "birefringence_at_589_nm": 0.254, "abbe_number": null, "onset_of_direct_absorption_at_1_per_μm_eV": 2.02, "onset_above_band_gap_eV": 0.04, "onset_of_direct_absorption_at_10_per_μm_eV": 2.76, "direct_absorption_at_589_nm_per_μm": 2.5, "efficiency_of_an_ideal_solar_cell_0.5_μm_thick_by_direct_absorption_percent": 21.8}, "structure": {"cell": {"a": 12.934, "b": 3.775, "c": 9.11, "beta": 134.94}, "sites": [["Cs", "2a", 0, 0, 0], ["Na", "2a", 0.1862, 0, 0.5578], ["Cd", "2a", 0.3841, 0, 0.2062], ["Cd", "2a", 0.6374, 0, 0.8158], ["Cd", "2a", 0.8128, 0, 0.4498], ["O", "2a", 0.2394, 0, 0.8551], ["O", "2a", 0.4057, 0, 0.6276], ["O", "2a", 0.607, 0, 0.3688], ["O", "2a", 0.7773, 0, 0.1756]], "relaxed_in": "r²SCAN", "starting_structure": "a calculated one, made by putting other elements into a structure from the Materials Project or the Crystallography Open Database and relaxing it with the learned potential PET-OMat"}, "ground_state": {"method": "r²SCAN", "program": "dft", "energy_above_hull_meV_per_atom": 7, "magnetic_order": "none"}, "notes_on_the_results": {"notes": ["Every transition is moved up by 0.89 eV, which makes the least direct gap 1.97 eV, as in HSE06. That is also its band gap.", "The transition across r²SCAN's least direct gap, at Γ, is weak: its Kane energy 2|p|²/m is 0.97 eV, as a mean over polarisations. The first transition at that point whose mean Kane energy is 1 eV or more lies 0.10 eV higher.", "Some polarisation reaches 1 per μm at 1.98 eV, and at 2.21 eV all of them do, a spread of 0.23 eV. The first polarisation lies along b and the last at 17° from c, 90° apart.", "Up to 9 eV, the mean ε₂, smoothed by 0.1 eV, has peaks of 1.9 at 3.8 eV and 2.4 at 6.7 eV.", "Light of 589 nm lies above the direct gap, so the index there is the real part of a complex one, which we haven't tested and which can change fast with the wavelength. The mean index rises by 0.0182 from 656 to 486 nm, for an Abbe number of 72.4, which doesn't count, since the crystal absorbs at or near those wavelengths.", "Sunlight (AM1.5G) offers 15.2 mA/cm² above the band gap of 1.97 eV, of which a film 500 nm thick on a mirror, with no reflection at its front, absorbs 14.2. With only the radiative loss of a perfect absorber with that gap, a film's efficiency would be 21.8%."]}, "run_times": {"this_property": ["HSE06 single point with band energies (9 atoms, 135 k-points, bands at 5 k-points): 29 s on 16 vCPUs (AMD EPYC).", "r²SCAN single point with independent-particle optics (9 atoms, 120 k-points, 60-point k-mesh for the optics, 83 bands, k·p interpolation between the k-points): 47 s on 4 vCPUs (Intel Xeon).", "r²SCAN single point with independent-particle optics (9 atoms, 120 k-points, 1 k-point for the optics, 13 empty bands): 44 s on 4 vCPUs (Intel Xeon).", "Together these used 14 vCPU-minutes."]}}